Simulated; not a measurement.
{"formula": "W2NI8", "space_group": "P-1", "property": "Bader charges", "method": {"name": "r²SCAN+U+rVV10 (U = 3 eV on W), with Bader's analysis of the density", "program": "our DFT code", "known_error": "In our tests on over 100 crystals, our DFT code's and VASP's mean charges of an element differed by 0.01 e in the median, and by about 0.3 e at most, in perchlorates, where our DFT code's match a calculation with all the electrons."}, "notes": ["Sites are numbered by element in the order of the structure's list, and are given only where an element's atoms differ by 0.05 e or more.", "A Bader charge is not an oxidation state: in a salt it's usually smaller, and in an alloy it also counts how the atoms share the space.", "Our own script averages the atoms' charges, and gives any maximum of the density on a bond between two like atoms of a non-metal or metalloid to those atoms.", "Electrons between the atoms, as in an electride, count as an atom's unless the density has a maximum there.", "The values leave out spin–orbit coupling.", "The remaining notes are on the crystal's structure and ground state.", "The magnetic orders were compared without spin–orbit coupling, which is strong on W, and can change which is lowest.", "r²SCAN+U+rVV10 can choose the wrong magnetic order, or give one to a crystal that really has none."], "caution": "The crystal's structure or ground state is in some doubt; see the notes after the results.", "values": {"mean_charges_e": {"W": 1.67, "N": -1.09, "I": -0.28}, "charges_of_unlike_sites_e": {"I1": -0.41, "I2": -0.22, "I3": -0.28, "I4": -0.22}, "mean_basin_volumes_Å3": {"W": 15.1, "N": 14.7, "I": 41.6}}, "structure": {"cell": {"a": 7.166, "b": 7.249, "c": 7.405, "alpha": 90.71, "beta": 97.7, "gamma": 97.56}, "sites": [["W", "2i", 0.041, 0.9119, 0.7777], ["N", "1a", 0, 0, 0], ["I", "2i", 0.1137, 0.7919, 0.409], ["I", "2i", 0.2009, 0.6142, 0.9044], ["I", "2i", 0.308, 0.2923, 0.2965], ["I", "2i", 0.3858, 0.1236, 0.8004]], "relaxed_in": "r²SCAN+U+rVV10 (U = 3 eV on W)", "starting_structure": "a guess, made by putting other elements into another crystal's structure, and relaxing or resizing it with learned potentials"}, "ground_state": {"method": "r²SCAN+U+rVV10", "program": "our DFT code", "energy_above_hull_meV_per_atom": 105, "magnetic_order": "ferromagnetic"}, "notes_on_the_results": {"notes": ["The remaining notes are on the crystal's structure and ground state.", "A U works against bonds between atoms of Mo or W, and favours moments in their place. In this crystal, atoms of Mo or W have moments, and their polyhedra share edges or faces. Not all such neighbours really bond. But if these do, their moments, their couplings and the gap may be false, and a form with shorter bonds may be more stable.", "The crystal comes out as a metal with its U, which suits insulators: a U favours moments, and an order of charges or orbitals that would open a gap can be missed."]}, "run_times": {"this_property": ["Our DFT code, r²SCAN+U+rVV10 single point with Bader charges (11 atoms, 280 k-points, spin-polarised): 2.1 min on 16 vCPUs (AMD EPYC)."]}}